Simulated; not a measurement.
{"formula": "ZnNi9O10", "space_group": "P-1", "property": "lattice thermal conductivity", "of": {"temperature_K": 300}, "method": {"name": "the phonons' Boltzmann equation with three-phonon, four-phonon and isotope scattering but none by spins, and wave-like tunnelling between branches, on forces from r²SCAN+U", "program": "The DFT code, phono3py 4.13 and FourPhonon 1.3, with our own scripts for the force constants", "known_error": "In our test of r²SCAN near 300 K on 44 crystals that are bonded in three dimensions, it lay typically 13% above single crystals' measured values and 50% above polycrystals', and one in ten was off by a factor of 2. None of those was a metal or a magnet, or held hydrogen."}, "notes": ["The conductivity is a mean over directions, for the perfect lattice as it is at 0 K, whether or not that survives to this temperature.", "The force constants were fitted to the forces in 70 randomly displaced supercells, with Born charges found by perturbation theory with PBEsol+U, on the crystal as relaxed in that, with a U of 6.2 eV on Ni.", "The forces are those of the antiferromagnetic state that was calculated, at 0 K. Heat that the spins carry is left out, and so is their scattering of phonons. That scattering would lower the lattice's part, above all where the spins are disordered. In our test at 300 K, MnF₂, MnO and MnTe, and NiO and Fe₂O₃ with a U, came out at 0.7 to 1.4 times their measured conductivities, but Cr₂O₃ at 3.4 times.", "The strongest bonds set the cubic forces' share, which says little of a loosely held atom.", "The carriers' medians are weighted by the heat that each mode carries, and that of the free path needn't be the product of the other two. These medians follow whichever modes still carry the heat, so more scattering can raise them.", "Branches are counted from the lowest at each wavevector.", "The phonons' mesh has 343 wavevectors, and a listed mode's share of the heat is that of all its equivalent wavevectors together. The modes nearest Γ also stand for the longer waves that the mesh misses, so their shares, and those of the lowest frequencies, depend on the mesh.", "Tunnelling between branches is in the conductivity, and is left out of the shares of the heat and of the medians.", "This cell is nearly made up of copies of a smaller one, whose branches it folds together, so tunnelling's share isn't settled. In our test, on structures that a learned potential relaxed and with its forces, practically pure MgO, Si and AlN in cells of 16 to 64 atoms got 11 to 25% less conductivity than in their own cells, and up to 22% of it counted as tunnelling, against under 1%.", "The crystal is taken as perfectly ordered, and any mixing of its elements on one kind of site, as in a solid solution, would usually lower the conductivity, and greatly if their masses differ widely.", "An element's sites are numbered in the order in which the structure lists them.", "The heat capacity and the diffusivity too are the vibrations' alone.", "Wavevectors q are in the reciprocal axes of the conventional cell.", "The remaining notes are on the crystal's structure and ground state.", "In our tests on oxides of divalent Mn or Ni, the gap in r²SCAN with a U was mostly too narrow, by up to 1.8 eV.", "r²SCAN+U can choose the wrong magnetic order, or give one to a crystal that really has none."], "structure": {"cell": {"a": 5.135, "b": 5.924, "c": 6.625, "alpha": 77.18, "beta": 75.09, "gamma": 73.28}, "sites": [["Zn", "1a", 0, 0, 0], ["Ni", "1c", 0, 0.5, 0], ["Ni", "2i", 0.2005, 0.3002, 0.5996], ["Ni", "2i", 0.2005, 0.7995, 0.6001], ["Ni", "2i", 0.3989, 0.6, 0.2005], ["Ni", "2i", 0.3997, 0.1002, 0.2005], ["O", "1f", 0.5, 0, 0.5], ["O", "1h", 0.5, 0.5, 0.5], ["O", "2i", 0.0997, 0.4003, 0.2999], ["O", "2i", 0.1004, 0.8993, 0.3023], ["O", "2i", 0.3017, 0.6982, 0.8987], ["O", "2i", 0.3025, 0.2012, 0.8994]], "relaxed_in": "r²SCAN+U (U = 2.4 eV on Ni)", "starting_structure": "a calculated one from the Materials Project"}, "values": {"conductivity_W_per_m_K": 21, "conductivity_by_axis_W_per_m_K": {"a": 24, "b": 22, "c": 19}, "principal_conductivities_W_per_m_K": [19, 20, 25], "isotopically_pure_conductivity_W_per_m_K": 22, "conductivity_in_100_nm_grains_W_per_m_K": 11, "conductivity_by_axis_within_one_100_nm_grain_W_per_m_K": {"a": 12, "b": 11, "c": 11}, "frequency_below_which_heat_is_carried_in_100_nm_grains_cm-1": {"50%": 123, "90%": 284}, "percent_of_heat_by_the_lowest_three_branches_in_100_nm_grains": 59, "lattice_thermal_diffusivity_mm2_per_s": 5.8, "isochoric_heat_capacity_MJ_per_m3_K": 3.66, "heat_carriers": {"median_free_path_nm": 94, "median_speed_km_per_s": 3.6, "median_lifetime_ps": 21, "percent_of_heat_capacity_that_carries_half_the_heat": 0.66}, "frequency_below_which_heat_is_carried_cm-1": {"50%": 82, "90%": 240}, "percent_of_heat_by_frequency_cm-1": {"0 to 50": 20, "50 to 100": 40, "100 to 150": 20, "150 to 200": 5, "200 to 250": 7, "250 to 300": 5, "over 300": 4}, "percent_of_heat_by_branch": {"1": 40, "2": 18, "3": 20, "4": 2, "5": 2, "6": 1, "7 to 60": 18}, "modes_that_carry_the_most_heat": [{"branch": 1, "at": "q = (1/7, 1/7, 0)", "equivalent_wavevectors": 2, "frequency_cm-1": 41, "speed_km_per_s": 3.6, "lifetime_ps": 330, "percent_of_heat": 5.0}, {"branch": 2, "at": "q = (1/7, 1/7, 0)", "equivalent_wavevectors": 2, "frequency_cm-1": 42, "speed_km_per_s": 3.6, "lifetime_ps": 320, "percent_of_heat": 5.0}, {"branch": 3, "at": "q = (0, 1/7, 0)", "equivalent_wavevectors": 2, "frequency_cm-1": 60, "speed_km_per_s": 7.0, "lifetime_ps": 43, "percent_of_heat": 2.4}, {"branch": 3, "at": "q = (1/7, 0, 0)", "equivalent_wavevectors": 2, "frequency_cm-1": 70, "speed_km_per_s": 6.9, "lifetime_ps": 37, "percent_of_heat": 2.3}, {"branch": 1, "at": "q = (1/7, −1/7, 1/7)", "equivalent_wavevectors": 2, "frequency_cm-1": 59, "speed_km_per_s": 3.6, "lifetime_ps": 150, "percent_of_heat": 1.8}, {"branch": 1, "at": "q = (0, 1/7, 2/7)", "equivalent_wavevectors": 2, "frequency_cm-1": 59, "speed_km_per_s": 3.6, "lifetime_ps": 160, "percent_of_heat": 1.8}, {"branch": 3, "at": "q = (0, 0, 1/7)", "equivalent_wavevectors": 2, "frequency_cm-1": 54, "speed_km_per_s": 7.2, "lifetime_ps": 34, "percent_of_heat": 1.7}, {"branch": 1, "at": "q = (1/7, 0, 0)", "equivalent_wavevectors": 2, "frequency_cm-1": 37, "speed_km_per_s": 3.8, "lifetime_ps": 80, "percent_of_heat": 1.5}], "heat_capacity_weighted_anharmonic_linewidth_percent_of_frequency": 1.7, "cubic_forces_at_classical_thermal_displacements_percent_of_harmonic": 17, "four_phonon_percent_of_heat_carrying_phonons_scattering": 6, "tunnelling_percent_of_conductivity": null}, "ground_state": {"method": "r²SCAN+U", "program": "dft", "energy_above_hull_meV_per_atom": 13, "magnetic_order": "antiferromagnetic"}, "notes_on_the_results": {"notes": ["The direction of the lowest principal value lies 11° from c.", "The conductivity would be 6% higher without four-phonon scattering, and 1% lower in the relaxation-time approximation.", "Our own correction for the longest sound waves, which phono3py's mesh samples poorly, gives 14% of the conductivity.", "The grains' walls are taken to scatter every phonon. The conductivity in grains includes 1.0 W/(m K) of tunnelling, which was calculated again with the walls' scattering added to the modes' widths. The values by axis within one grain include tunnelling.", "Tunnelling isn't calculated again for the mean values without four-phonon scattering and with one isotope of each element, but is held at 1.0 W/(m K).", "By the fitted force constants, the lowest optical mode at Γ is 153 cm⁻¹, moving the atoms mostly along b, with 55% of its kinetic energy on Zn and 38% on Ni (14% on Ni2 and 11% on Ni3); and the lowest mode of the waves that double the cell, at q = (0, 0, 1/2), is 95 cm⁻¹, moving the atoms mostly along b, with 59% of its kinetic energy on Ni (19% on Ni4 and 18% on Ni5), 24% on Zn and 17% on O. A mode can be low because its atoms are heavy, so these shares needn't show which atom is held most loosely.", "A separate calculation of its harmonic spectrum, by frozen waves, found no imaginary mode at its own wavevectors."]}, "run_times": {"this_property": ["Drawing of randomly displaced supercells: 6 s on 4 vCPUs (Intel Xeon).", "r²SCAN+U single point, 74 runs (spin-polarised): from 38 s (160 atoms, 2 k-points) to 4.2 min (200 atoms, 6 k-points) on 16 vCPUs (AMD EPYC), summing to 1.8 h.", "PBEsol+U single point, 2 runs (40 atoms, spin-polarised): 20 s (32 k-points) and 78 s (120 k-points) on 16 vCPUs (AMD EPYC).", "PBEsol+U relaxation (40 atoms, 32 k-points, spin-polarised, 5 steps): 29 s on 16 vCPUs (AMD EPYC).", "PBEsol+U single point with band energies, 2 runs (40 atoms, 120 k-points, spin-polarised): 60 s (bands at 22 k-points) and 1.9 min (bands at 110 k-points) on 16 vCPUs (AMD EPYC).", "PBEsol+U DFPT permittivity and Born charges with their ground state (40 atoms, 48 k-points, further k-points of its own for the field's response, spin-polarised): 5.3 min on 16 vCPUs (AMD EPYC).", "phono3py and FourPhonon, phonon Boltzmann transport with three-phonon scattering and randomly sampled four-phonon processes, after a fit of force constants to given forces (20 atoms, 343 three-phonon q-points): 17 min on 16 vCPUs (AMD EPYC).", "Together these used 35 vCPU-hours."]}}